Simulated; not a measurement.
{"formula": "Ag5Te6", "space_group": "C2/m", "property": "electric field gradients and quadrupole couplings", "method": {"name": "r²SCAN+rVV10", "program": "dft", "known_error": "In our tests on 74 crystals, 83 quadrupole couplings of various elements lay typically 10% from the measured ones, and within 25% four times in five, though small ones can be far off."}, "notes": ["The gradients are for atoms at rest. Vzz is the tensor's principal value of largest size. A site's number counts its element's sites in the structure's order.", "Spin–orbit coupling is left out, which can move the gradients at and beside Te. In our tests it moved some heavy elements' by next to nothing, and Bi's in Bi₂Se₃ by over half."], "caution": "Some of these results are doubtful; see the notes after them.", "values": {"sites": {"Ag1": {"Vzz_1e21_V_per_m2": -3.9, "asymmetry": 0.02, "Vzz_axis": "towards a neighbouring Te"}, "Ag2": {"Vzz_1e21_V_per_m2": 3.33, "asymmetry": 0.02, "Vzz_axis": "towards a neighbouring Te"}, "Ag3": {"Vzz_1e21_V_per_m2": -1.98, "asymmetry": 0.27, "Vzz_axis": "towards a neighbouring Te"}, "Te1": {"Vzz_1e21_V_per_m2": -10.4, "asymmetry": 0.39}, "Te2": {"Vzz_1e21_V_per_m2": -14.3, "asymmetry": 0.64}}}, "structure": {"cell": {"a": 6.957, "b": 12.282, "c": 7.117, "beta": 110.64}, "sites": [["Ag", "2a", 0, 0, 0], ["Ag", "4g", 0, 0.3256, 0], ["Ag", "4h", 0, 0.1619, 0.5], ["Te", "4i", 0.2526, 0, 0.7737], ["Te", "8j", 0.2459, 0.1676, 0.261]], "relaxed_in": "r²SCAN+rVV10", "starting_structure": "a calculated one from the Alexandria database"}, "ground_state": {"method": "r²SCAN+rVV10", "program": "dft", "energy_above_hull_meV_per_atom": 93, "magnetic_order": "none"}, "notes_on_the_results": {"notes": ["At Ag2, a coarser mesh of k-points changes the gradient by 5%.", "At Ag3, a coarser mesh of k-points changes the gradient by 6%.", "By Löwdin's projections, Ag1's d orbitals hold 9.74 electrons, and dxy + dx²−y² − (dxz + dyz)/2 − dz² is +0.06, with z along the axis of Vzz; Ag2's d orbitals hold 9.77 electrons, and dxy + dx²−y² − (dxz + dyz)/2 − dz² is −0.06, with z along the axis of Vzz; Ag3's d orbitals hold 9.76 electrons, and dxy + dx²−y² − (dxz + dyz)/2 − dz² is +0.03, with z along the axis of Vzz. These counts move charge from anions to cations, so they compare only between sites with like neighbours, and to about 0.03 electron. A positive imbalance makes Vzz more positive, but uneven p orbitals, which aren't counted, often outweigh it.", "At Te1 and Te2, a coarser mesh of k-points may change the gradient by up to a quarter, or by 0.04 × 10²¹ V/m² where it is small."]}, "run_times": {"this_property": ["r²SCAN+rVV10 single point with electric field gradients, 2 runs (11 atoms): 13 s (288 k-points) and 48 s (9×9×9 k-mesh) on 16 vCPUs.", "r²SCAN+rVV10 single point (11 atoms, 288 k-points): 11 s on 16 vCPUs (AMD EPYC).", "Together these used 19 vCPU-minutes."]}}